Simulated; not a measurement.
{"formula": "AgZn2AlS4", "space_group": "I-42m", "property": "infrared spectrum", "method": {"name": "r²SCAN, from the harmonic vibrations at Γ and the Born charges", "program": "dft", "known_error": "In our tests of r²SCAN on 200 measured infrared and Raman lines of 41 crystals, half of the frequencies were within 1.6% and nine in ten within 7%, soft ones worst, but no intensity was compared with a measurement."}, "notes": ["By symmetry, the optical modes are 2A1 + 2B1, seen in Raman spectra alone; 4B2 + 6E, seen in both Raman and infrared spectra; and A2, seen in neither.", "Only a few kinds of bond are examined in naming a mode's motion, so it may also stretch others.", "The lines are at their harmonic, transverse frequencies. Stability away from Γ wasn't calculated. Intensities are areas, averaged over directions and for a mole of the formula as it's written. A relative one has the largest as 100, and is null where symmetry forbids the line. Brackets give the direction of the field that is absorbed. Only the main shares of the kinetic energy are given.", "The remaining notes are on the crystal's structure and ground state.", "r²SCAN puts Cu's and Ag's filled d levels too high, so such a compound's gap is typically 0.6 to 1.1 eV too narrow, and can close."], "caution": "Some of these results are doubtful; see the notes after them.", "values": {"infrared_active_lines": 10, "strongest_line_cm-1": 431, "its_intensity_km_per_mol": 813, "total_intensity_km_per_mol": 2559, "highest_polar_longitudinal_frequency_cm-1": 483, "lines": [{"frequency_cm-1": 58, "symmetry": "E (⊥ c)", "relative_intensity": 0, "raman_active": true, "kinetic_energy": "Ag 54%, Zn 31%, S 15%"}, {"frequency_cm-1": 77, "symmetry": "B2 (∥ c)", "relative_intensity": 0, "raman_active": true, "kinetic_energy": "Ag 67%"}, {"frequency_cm-1": 95, "symmetry": "B1", "relative_intensity": null, "raman_active": true, "kinetic_energy": "Zn 90%"}, {"frequency_cm-1": 133, "symmetry": "E (⊥ c)", "relative_intensity": 2, "raman_active": true, "kinetic_energy": "Zn 70%, S 17%"}, {"frequency_cm-1": 182, "symmetry": "E (⊥ c)", "relative_intensity": 22, "raman_active": true, "kinetic_energy": "S 38%, Zn 32%, Ag 16%"}, {"frequency_cm-1": 231, "symmetry": "B2 (∥ c)", "relative_intensity": 30, "raman_active": true, "kinetic_energy": "Zn 54%, S 37%", "motion": "stretches Zn–S"}, {"frequency_cm-1": 257, "symmetry": "B2 (∥ c)", "relative_intensity": 15, "raman_active": true, "kinetic_energy": "S 77%, Al 17%"}, {"frequency_cm-1": 270, "symmetry": "E (⊥ c)", "relative_intensity": 0, "raman_active": true, "kinetic_energy": "S 77%, Zn 17%", "motion": "stretches Zn–S"}, {"frequency_cm-1": 277, "symmetry": "A1", "relative_intensity": null, "raman_active": true, "kinetic_energy": "S 100%"}, {"frequency_cm-1": 290, "symmetry": "A2", "relative_intensity": null, "raman_active": false, "kinetic_energy": "S 100%", "motion": "stretches Zn–S"}, {"frequency_cm-1": 295, "symmetry": "E (⊥ c)", "relative_intensity": 82, "raman_active": true, "kinetic_energy": "S 77%, Zn 17%", "motion": "stretches Zn–S"}, {"frequency_cm-1": 313, "symmetry": "B1", "relative_intensity": null, "raman_active": true, "kinetic_energy": "S 90%", "motion": "stretches Zn–S"}, {"frequency_cm-1": 358, "symmetry": "A1", "relative_intensity": null, "raman_active": true, "kinetic_energy": "S 100%"}, {"frequency_cm-1": 431, "symmetry": "E (⊥ c)", "relative_intensity": 100, "raman_active": true, "kinetic_energy": "Al 57%, S 43%", "motion": "stretches Al–S"}, {"frequency_cm-1": 447, "symmetry": "B2 (∥ c)", "relative_intensity": 62, "raman_active": true, "kinetic_energy": "Al 59%, S 41%", "motion": "stretches Al–S"}]}, "structure": {"cell": {"a": 5.538, "c": 10.63}, "sites": [["Ag", "2a", 0, 0, 0], ["Zn", "4d", 0, 0.5, 0.25], ["Al", "2b", 0, 0, 0.5], ["S", "8i", 0.2292, 0.2292, 0.3711]], "relaxed_in": "r²SCAN", "starting_structure": "a calculated one from the Alexandria database"}, "ground_state": {"method": "r²SCAN", "program": "dft", "energy_above_hull_meV_per_atom": 13, "magnetic_order": "none"}, "notes_on_the_results": {"notes": ["The second strongest line, at 295 cm⁻¹, is 82% as strong as the strongest, so a small error could make them change places.", "The Born charges, as means over directions and each element's atoms, are 0.90 for Ag, 2.08 for Zn, 2.62 for Al and −1.92 for S. A line's dipole needn't follow from the mean Born charges, since their principal values run from −2.36 to −1.38 for S."]}, "run_times": {"this_property": ["r²SCAN DFPT Γ-point phonons, permittivity and Born charges with their ground state (8 atoms, 5×5×5 k-mesh, further k-points of its own for the field's response): 22 s on 16 vCPUs (AMD EPYC)."]}}